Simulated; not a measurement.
{"formula": "NaLiB2N2H10", "space_group": "P-1", "property": "point defect", "of": {"defect": "C on N's site", "site": ["N", "2i", 0.4883, 0.2214, 0.1163]}, "method": {"name": "HSE06 supercell at one k-point, with the atoms held where r²SCAN left them after a search in PBEsol, and corrected for its size", "program": "VASP 6.6.1, with our DFT code for the band gap and the permittivities, and pydefect 0.10.1 for the correction"}, "notes": ["Only the nearest neighbours are listed, so longer bonds may be left out.", "The remaining notes are on the crystal's structure and ground state.", "The gap in r²SCAN is typically 20 to 30% too narrow, by our tests."], "caution": "Some of these results are doubtful; see the notes after them.", "values": {"host_band_gap_eV": 5.56, "stable_charges": [1, 0, -1], "transition_levels": [{"charges": "+1/0", "above_valence_band_eV": 3.48, "below_conduction_band_eV": 2.09}, {"charges": "0/-1", "above_valence_band_eV": 3.69, "below_conduction_band_eV": 1.87}]}, "structure": {"cell": {"a": 5.056, "b": 7.147, "c": 8.777, "alpha": 102.55, "beta": 101.36, "gamma": 109.6}, "sites": [["Na", "2i", 0.1476, 0.268, 0.4813], ["Li", "2i", 0.4907, 0.061, 0.8697], ["B", "2i", -0.0366, 0.8717, 0.2478], ["B", "2i", 0.3551, 0.6894, 0.6967], ["N", "2i", 0.1078, 0.7573, 0.1429], ["N", "2i", 0.4883, 0.2214, 0.1163], ["H", "2i", 0.0452, 0.9756, 0.7941], ["H", "2i", -0.0232, 0.6825, 0.0262], ["H", "2i", 0.0974, 0.5725, 0.6704], ["H", "2i", 0.1159, 0.9365, 0.3904], ["H", "2i", 0.1325, 0.6419, 0.1868], ["H", "2i", 0.2677, 0.1704, 0.0979], ["H", "2i", 0.2911, 0.2366, 0.7577], ["H", "2i", 0.3625, 0.8316, 0.6373], ["H", "2i", 0.4738, 0.5898, 0.6231], ["H", "2i", 0.5394, 0.341, 0.0678]], "relaxed_in": "r²SCAN", "starting_structure": "a calculated one from the Open Quantum Materials Database"}, "ground_state": {"method": "r²SCAN", "program": "our DFT code", "energy_above_hull_meV_per_atom": 34, "magnetic_order": "none"}, "notes_on_the_results": {"notes": ["Charges from +1 to −1 were calculated, in a supercell of 128 atoms whose images lie 10.0 Å apart. There, at one mean-value k-point, away from Γ, VASP relaxed ten defect structures with PBEsol, and then, with r²SCAN, the best at each charge that the defect held. A relaxation stops, often at its first step in the second functional, once it is predicted to gain under 4 meV more in the first or 8 meV in the second, and that gain is counted. One that runs out of steps may have up to 50 meV left. The size correction (after Kumagai and Oba) uses a static permittivity of 3.9 to 5.5 by axis. Of two sites it is on the one that is lowest at a charge of −1, by 0.24 eV in PBEsol. Its other charges were started only there, and on another site its levels may differ.", "VASP then ran HSE06 on three of the defect's structures and on the perfect cell, with the atoms held. Those are the states that were stable in r²SCAN or might become so, and the hybrid hasn't tested any other charge. The valence-band top is the perfect cell's highest level, moved by r²SCAN's step from its k-point to the true top, and the gap of 5.6 eV is HSE06's by our DFT code.", "As the Fermi level rises through the gap, the defect's charge goes from +1 to 0, then −1. (+1/0) lies 3.48 eV above the valence-band top and 2.09 eV below the conduction-band bottom. (0/−1) lies 3.69 eV above the valence-band top and 1.87 eV below the conduction-band bottom.", "Counting from the valence-band top, the study from r²SCAN's energies, in the same gap, has (+1/0) at 3.23 eV; (0/−1) at 3.75 eV.", "At a charge of −1, it has 2 H at 1.11 Å, where N had 2 H at 1.02 Å, and lies 0.3 Å off the site. At a charge of 0, with one unpaired electron and 74% of the atoms' spin on one C, it has 2 H at 1.09 Å, where N had 2 H at 1.02 Å, and lies 0.3 Å off the site. At a charge of +1, it has 3 H at 1.10 Å, where N had 2 H at 1.02 Å, and lies 0.4 Å off the site, and 2 H atoms have moved 1.2 to 1.4 Å off their sites.", "The charge 0 is stable by only 0.10 eV, which is within this method's error, so it may not be stable at all. HSE06 often makes so wide a gap too narrow, by a few tenths of an eV or, in the widest, by over 2 eV, so levels may lie further from one edge or both than is given, and one just inside the true gap may be missed.", "The remaining notes are on the crystal's structure and ground state.", "Learned potentials relaxed some other structures of this formula and put them higher, and DFT didn't calculate them, so one may still be lower."], "on_the_method": {"known_error": "Only two deep acceptors' levels were checked, which were 0.06 and 0.13 eV deeper than measured."}}, "run_times": {"this_property": ["Our DFT code, r²SCAN single point (32 atoms, 48 k-points): 3 s on 16 vCPUs (AMD EPYC).", "Our DFT code, HSE06 single point with band energies (32 atoms, 24 k-points, bands at 1 k-point): 50 s on 16 vCPUs (Intel Xeon).", "Our DFT code, r²SCAN single point with band energies (32 atoms, 72 k-points, bands at 4 k-points): 7 s on 16 vCPUs (Intel Xeon).", "Our DFT code, r²SCAN DFPT Γ-point phonons, permittivity and Born charges with their ground state (32 atoms, 48 k-points, further k-points of its own for the field's response): 49 s on 16 vCPUs (AMD EPYC).", "pydefect, finite-size charge corrections, 11 runs: 2 to 3 s each on 4 vCPUs, summing to 25 s.", "Its runs, timed or not, include those on the perfect crystal, and the semilocal search for the defect's structures."]}}